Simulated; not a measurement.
{"formula": "Ti3InN", "space_group": "Cmmm", "property": "electric field gradients and quadrupole couplings", "method": {"name": "r²SCAN", "program": "dft", "known_error": "In our tests on 74 crystals, none a known magnet or with a U, 83 quadrupole couplings lay typically 10% from the measured ones, but small ones can be far off, and in four salts with nearly degenerate d orbitals Fe's Mössbauer splittings were mostly 1.6 to 3 times too large."}, "notes": ["The gradients are for atoms at rest. Vzz is the tensor's principal value of largest size. A coupling is the size of eQVzz/h, for the isotope's tabulated quadrupole moment Q (Stone, IAEA, INDC(NDS)-0833, 2021). A site's number counts its element's sites in the structure's order.", "Spin–orbit coupling is left out, which can move the gradients at and beside In. In our tests it moved some heavy elements' by next to nothing, and Bi's in Bi₂Se₃ by over half.", "The gradients are those of the magnetic state, whose order, uneven filling of the orbitals or slight distortion can give a site a gradient or an asymmetry that the structure's symmetry forbids. Where it makes a site's atoms differ, the largest is given. An NQR line leaves out the hyperfine field of that order, which would split it."], "caution": "Some of these results are doubtful; see the notes after them.", "values": {"sites": {"Ti1": {"Vzz_1e21_V_per_m2": 5.9, "asymmetry": 0.4, "isotope": "49Ti", "quadrupole_coupling_size_MHz": 35.2, "highest_NQR_line_MHz": 7.42}, "Ti2": {"Vzz_1e21_V_per_m2": 3.19, "asymmetry": 0.24, "isotope": "49Ti", "quadrupole_coupling_size_MHz": 19.1, "highest_NQR_line_MHz": 4.06}, "In1": {"Vzz_1e21_V_per_m2": -13.3, "asymmetry": 0.85, "Vzz_axis": "along a", "isotope": "115In", "quadrupole_coupling_size_MHz": 249, "highest_NQR_line_MHz": 39.0}, "In2": {"Vzz_1e21_V_per_m2": 22.0, "asymmetry": 0.35, "Vzz_axis": "along c (towards a neighbouring In)", "isotope": "115In", "quadrupole_coupling_size_MHz": 411, "highest_NQR_line_MHz": 67.8}, "N": {"Vzz_1e21_V_per_m2": 0.74, "asymmetry": 0.88, "isotope": "14N", "quadrupole_coupling_size_MHz": 0.366, "highest_NQR_line_MHz": 0.355}}}, "structure": {"cell": {"a": 8.454, "b": 11.688, "c": 3.09}, "sites": [["Ti", "4i", 0, 0.2788, 0], ["Ti", "8q", 0.2129, 0.139, 0.5], ["In", "2a", 0, 0, 0], ["In", "2c", 0.5, 0, 0.5], ["N", "4e", 0.25, 0.25, 0]], "relaxed_in": "r²SCAN", "starting_structure": "a calculated one from the Alexandria database"}, "ground_state": {"method": "r²SCAN", "program": "dft", "energy_above_hull_meV_per_atom": 37, "magnetic_order": "ferromagnetic", "kind_of_order_is_decided_in_this_method": false}, "notes_on_the_results": {"notes": ["By Löwdin's projections, In1's p orbital along the axis of Vzz holds 1.10 electrons, and the two across it 0.87 each on average; In2's p orbital along the axis of Vzz holds 0.69 electrons, and the two across it 1.01 each on average. These counts move charge from anions to cations, so they compare only between sites with like neighbours, and to about 0.03 electron. In our tests such counts followed large changes of a gradient, but not always those of about 10%.", "At Ti1, Ti2 and N, a coarser mesh of k-points may change the gradient by up to a quarter, or by 0.04 × 10²¹ V/m² where it is small.", "Where the asymmetry is near 1, Vzz's sign and axis say little.", "The remaining notes are on the crystal's structure and ground state.", "The crystal lies 37 meV per atom above another structure of this formula, one from OQMD in space group Cmcm.", "DFT often gives a metal weak moments that the real one lacks, so this one's may not be real."]}, "run_times": {"this_property": ["r²SCAN single point with electric field gradients, 2 runs (10 atoms, spin-polarised): 56 s (1,248 k-points) and 1.7 min (2,600 k-points) on 16 vCPUs (AMD EPYC).", "r²SCAN single point (10 atoms, 576 k-points, spin-polarised): 38 s on 16 vCPUs (AMD EPYC).", "Together these used 52 vCPU-minutes."]}}